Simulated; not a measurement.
{"film": "amorphous In–Ga–Zn oxide (In:Ga:Zn = 2:3:1)", "defect": "one H in an oxygen vacancy", "series": "Single H atoms in oxygen vacancies in amorphous In–Ga–Zn oxide (In:Ga:Zn = 2:3:1), from site to site", "method": "Plane-wave PAW DFT in our DFT code, at the one k-point (¼, ¼, ¼) and at the film's own fixed lattice. r²SCAN found the structures, with the middle of a smooth cutoff at 330 eV in the searches and then at 540 eV. HSE06, DD-PBE0 and HISS are single points at those structures, at 510 eV. DD-PBE0 has 1/ε∞ = 0.282 of exact exchange, by the film's calculated ε∞, and HISS is a double range-separated hybrid. An even number of electrons was relaxed without spin, and then tested for a lower magnetic state in r²SCAN, but in the hybrids only at saddles with a narrow gap. \"HSE06, relaxed\" is no single point, but has each structure converged again in HSE06. At each charge DFT relaxed starting structures about the site, and for a full shell that stayed there a learned potential proposed more. The lowest form at the site was taken, which needn't be the lowest in the cell. Where hops were searched, it then settled, step by step, into any lower minimum that it reaches with its electrons kept, either over less than 0.2 eV or, if that minimum is no hop away, by a way no higher than its lowest hop. Values are for the settled form unless they say otherwise. Only forms with the H on metal were searched, and a hydroxyl beside trapped electrons may lie lower. Further electrons count as the defect's if a metal within 4.2 Å of the H has a good share of them, so their trap may be a new bond beside it. Some starts at −1 moved metals or an O by 1 to 3 Å to make room for one, and how fast such a form arises is unknown. The learned potential followed up only the first round of those starts, and only where that gave a new or lower form. A formation energy has the Fermi level at the conduction edge, counts O from ½O₂ and H from ½H₂ at rest, and has Kumagai and Oba's correction for a charge's images. A level (q/q′) is the Fermi level at which those charges tie. Levels are counted from the same method's conduction edge in the perfect cell, with its atoms at rest, so a negative one is in the gap and a positive one in the band. That edge is at Γ, from a 2×2×2 mesh. Electrons that spread over more than a quarter of the atoms are the band's, and give no value. Atoms' shares and charges, lengths and harmonic wavenumbers are r²SCAN's. A free energy adds the ideal gas and three modes for each atom that comes or goes, and no other change in the film's vibrations or edges. To see whether the glass itself had relaxed, each full shell's form was undone, with any missing O put back in the best of up to 25 holes. A form one hop away wasn't, and may include such a gain. It's the end of one of the lowest few hops, and others may end lower. In, Ga and Zn count as bonded to O within 2.65, 2.35 and 2.5 Å, and to H within 2.45, 2.2 and 2.25. A bond to O is broken or made if it passes that by 0.15 Å on both sides. Coordinates are in Å from the O, the vacant site, the H or the middle of two H.", "film's_making": "The film is modelled by 8 cubic, periodic and stoichiometric cells of 174 atoms, with no surface and no hydrogen of their own. A learned potential cooled each from a melt, at 10 K/ps from 1,900 to 700 K, at no pressure. r²SCAN relaxed the cells to zero pressure, though a cube keeps a shear stress of about 1 GPa, and aged them: it put a vacancy (neutral, and +2) or a proton at each O, or a hydride beside each metal atom, relaxed, undid that and relaxed again, and kept any form that was over 0.04 eV lower with no O–O or metal–metal bond. A wider search can still find lower ones. A sputtered or ALD film isn't made so, and its structure may differ.", "known_errors": "At 34 sites r²SCAN's search was repeated with twice the effort and another seed. Of their 60 forms, 49 kept their energy within 0.05 eV. Seven came out lower, by up to 0.4 eV (about 30% of r²SCAN's gap), and four higher, by up to 0.75. Forms in five compositions were relaxed again in cells eight times as large, in r²SCAN at the lower cutoff and with no new search. Some bare vacancies then gave their electrons to the band, and fell by 0.4 to 1.5 eV (30% of r²SCAN's gap or more), so the small cell can hold forms that a film wouldn't. They were all three neutral ones whose filled level lay within 0.3 eV of the conduction edge, three of 13 from there to 0.7, and seven of nine at +1 within 0.6, but none of 13 deeper forms. With electrons kept at the defect, 39 levels moved by 0.05 eV (root mean square; 4% of that gap), and 81 formation energies by 0.06, but 20 others, in which more than five atoms move over 0.5 Å, by 0.18 (15%). At the same structures, 16 r²SCAN levels differed in VASP by 0.04 eV, and 40 formation energies by 0.07 (root mean squares; 3 and 5% of the gap). From each method's conduction edge, 29 levels lay on average 0.57 eV higher in r²SCAN than in the RPA with G₀W₀'s edge, and 0.40 higher in HSE06 (19 and 14% of G₀W₀'s gap). DD-PBE0's and HISS's differed from the RPA's by 2 and 5% of it (root mean squares), though their gaps are 17% wider. Those tests were made before starts that rearrange the film were added at −1. With about twice the starts, that form's energy then stayed within 0.05 eV at 11 of 16 sites, fell at two, by up to 0.7 eV (about half of r²SCAN's gap), and rose at three, by up to 0.5. In cells eight times as large, 20 forms with two electrons trapped beside one H were relaxed again too. Five of the nine whose filled level lay over r²SCAN's conduction edge or within 0.3 eV of it gave them to the band, but none of 11 deeper ones. With their electrons kept, their levels moved by 0.05 eV (root mean square; 3% of r²SCAN's gap). ", "lab_check": "We found no measured thermodynamic level or formation energy of this defect in an amorphous film, so those and their trends with composition are unchecked. In crystalline ZnO, r²SCAN makes H on an O site a shallow donor, as is observed. Five of hydrogen's harmonic wavenumbers in crystalline ZnO and In₂O₃ were 5.3% from measured ones in r²SCAN (root mean square, with the stretches' anharmonicity taken out), which just misses our bar of 5%. This defect's two were 8% low and 5% high. HSE06's gap of amorphous InGaZnO₄ is 21% under measured ones, and DD-PBE0's and HISS's are 8 to 9% over.", "cell": {"atoms": "In24 Ga36 Zn12 O102", "side_Å": 13.13, "film's_density_g/cm³": 5.81}, "site": "cell 6, site 116 (Ga2Zn), an O that was chosen at random, apart from its cell's others", "that_O_in_the_perfect_film": {"its_metals_(and_how_many_O_each_has)": "Ga at 1.82 Å (4 O), Ga at 1.84 Å (4 O), Zn at 2.04 Å (4 O)", "Bader_charge_e": -1.31, "electron's_potential_energy_over_the_mean_at_O_eV": -0.52, "atoms_within_3.5_Å_xyz": "O 0.00 0.00 0.00; Ga 1.42 -0.73 -0.88; Ga -1.04 -1.38 0.63; Zn -0.30 1.96 0.48; O -0.11 -2.18 1.98; O -2.78 -0.82 0.82; O 2.52 0.57 -1.55; O 0.09 2.79 -1.25; O 2.59 -1.62 0.44; O 1.15 -2.41 -1.57; O 0.66 2.28 2.17; O -2.12 1.97 1.49; O -1.68 -2.78 -0.36; Ga 1.75 -2.19 1.97"}, "cell's_gap_eV": {"r²SCAN": 1.62, "HSE06": 2.73, "DD-PBE0": 3.75, "HISS": 3.71, "HSE06, relaxed": 2.79}, "calculated_static_permittivity_in_the_correction": 12.9, "charges": [{"charge": "+1", "starting_structures": "27", "hydrogen_is": "H on metal", "hydrogen": [{"nearest_O_Å": 2.514, "its_metals": "Ga at 1.61 Å (3 O), Zn at 2.03 Å (4 O)", "Bader_charge_e": -0.44}], "from_the_chosen_site_Å": 0.98, "film's_change": {"furthest_move": "Zn by 2.14 Å", "move_over_0.5_Å": "3 Zn, 5 O, 2 Ga and 1 In", "bonds_broken": "5 In–O and 4 Zn–O", "bonds_made": "1 In–O, 1 Ga–O and 5 Zn–O"}, "atoms_within_3.5_Å_xyz": "H 0.00 0.00 0.00; Ga 1.10 -0.77 -0.89; Zn -0.84 1.84 0.08; O 0.16 1.77 1.78; O -0.26 -1.77 -1.79; Ga -1.37 -2.12 -0.33; O 2.57 0.10 0.74; O -0.46 2.23 -1.89; O 2.09 0.15 -2.11; In 1.44 0.32 2.60; O -0.51 -2.75 1.16; O -2.61 1.41 0.95; O 2.09 -2.31 -0.28; O -0.46 -0.44 3.17; O -2.99 -1.28 -0.05; Zn -1.46 1.05 2.71; Zn 1.55 1.97 -2.12; Ga 1.33 -2.86 1.35; O 2.08 2.78 -0.36", "H's_wavenumbers_cm⁻¹": [1678, 808, 596], "formation_energy_eV": {"r²SCAN": 3.74, "HSE06": 3.84, "DD-PBE0": 4.33, "HISS": 4.55, "HSE06, relaxed": 3.83}, "of_which_the_images'_correction_in_r²SCAN_eV": 0.11, "a_lower_form_one_hop_away": {"hop": "H moves among the metals", "barrier_in_r²SCAN_eV": 0.78, "formation_energy_eV": {"r²SCAN": 3.12, "HSE06": 3.19, "DD-PBE0": 3.65, "HISS": 3.78, "HSE06, relaxed": 3.22}}, "to_add_for_a_free_energy_eV": {"note": "Those two gases can't be in equilibrium together. In H₂, water sets a far lower potential for O, which wasn't calculated."}}, {"charge": "0", "starting_structures": "11, of which 3 gave electrons to the conduction band and 1 trapped their charge elsewhere in the film", "hydrogen_is": "H on metal", "hydrogen": [{"nearest_O_Å": 2.635, "its_metals": "Ga at 1.54 Å (3 O)", "Bader_charge_e": -0.34}], "trapped_electrons": {"of_the_highest_filled_level": "Ga with 3 O has 44% (and gains 0.60 e)"}, "from_the_chosen_site_Å": 2.33, "film's_change": {"furthest_move": "Ga by 1.72 Å", "move_over_0.5_Å": "1 Ga and 1 Zn", "bonds_broken": "1 Ga–O", "bonds_made": "2 Ga–O and 1 Zn–O"}, "trapped_electrons'_Kohn–Sham_level_eV": {"r²SCAN": -0.51, "HSE06": -1.04, "DD-PBE0": -1.96, "HISS": -1.64, "HSE06, relaxed": -1.06}, "formation_energy_eV": {"r²SCAN": 4.81, "HSE06": 4.87, "DD-PBE0": 4.96, "HISS": 5.38, "HSE06, relaxed": 4.87}}, {"charge": "−1", "starting_structures": "62, of which 20 gave electrons to the conduction band, 3 trapped their charge elsewhere in the film and 3 went to another place or bonding", "hydrogen_is": "H on metal", "hydrogen": [{"nearest_O_Å": 2.717, "its_metals": "Ga at 1.55 Å (3 O)", "Bader_charge_e": -0.37}], "trapped_electrons": {"of_the_highest_filled_level": "Ga with 3 O has 19% (and gains 0.64 e), In with 4 O has 17% (and gains 0.56 e)", "closest_of_those_metals": "Ga–In at 2.60 Å, against 3.58 in the perfect film"}, "from_the_chosen_site_Å": 1.44, "film's_change": {"furthest_move": "O by 1.58 Å", "move_over_0.5_Å": "1 O, 1 Ga and 1 Zn", "bonds_broken": "1 In–O and 1 Ga–O", "bonds_made": "1 Ga–O and 1 Zn–O"}, "atoms_within_3.5_Å_xyz": "H 0.00 0.00 0.00; Ga 1.21 -0.83 0.50; O 2.69 0.40 0.07; O 0.63 -1.17 2.38; O 0.28 2.74 0.19; O 1.42 -2.59 -0.08; O 0.39 1.38 -2.63; O -2.75 -1.07 -0.72; Zn 2.25 2.25 -0.05; Zn -0.24 2.48 2.04; In -0.84 2.71 -1.79; O -1.48 -2.94 1.05; O -2.44 -0.93 2.27; Ga -0.99 -2.08 2.61", "H's_wavenumbers_cm⁻¹": [1957, 668, 549], "trapped_electrons'_Kohn–Sham_level_eV": {"r²SCAN": -0.9, "HSE06": -1.61, "DD-PBE0": -2.54, "HISS": -2.24, "HSE06, relaxed": -1.65}, "formation_energy_eV": {"r²SCAN": 4.54, "HSE06": 4.26, "DD-PBE0": 3.9, "HISS": 4.35, "HSE06, relaxed": 4.19}, "of_which_the_images'_correction_in_r²SCAN_eV": 0.13, "to_add_for_a_free_energy_eV": {"note": "Those two gases can't be in equilibrium together. In H₂, water sets a far lower potential for O, which wasn't calculated."}}], "level_(+1/−1)_from_the_conduction_edge_eV": {"r²SCAN": 0.4, "HSE06": 0.21, "DD-PBE0": -0.21, "HISS": -0.1, "HSE06, relaxed": 0.18}, "that_level_with_the_lower_forms_one_hop_away_eV": {"r²SCAN": 0.71, "HSE06": 0.53, "DD-PBE0": 0.12, "HISS": 0.28, "HSE06, relaxed": 0.49}, "stable_charge_at_the_conduction_edge,_before_any_hop": {"r²SCAN": "+1", "HSE06": "+1", "DD-PBE0": "−1", "HISS": "−1", "HSE06, relaxed": "+1"}, "those_methods_agree_on_it": false, "formation_energy_of_this_site's_vacancy_with_no_H,_before_any_settling_elsewhere,_by_charge_eV": {"+2": {"r²SCAN": 3.68, "HSE06": 3.93, "DD-PBE0": 4.87, "HISS": 5.12, "HSE06, relaxed": 3.96}, "0": {"r²SCAN": 3.68, "HSE06": 3.59, "DD-PBE0": 3.65, "HISS": 3.99, "HSE06, relaxed": 3.58}}, "energy_of_filling_it_from_H₂,_for_each_H,_with_electrons_at_the_conduction_edge_eV": {"from charge 0 to +1": {"r²SCAN": 0.06, "HSE06": 0.25, "DD-PBE0": 0.67, "HISS": 0.56, "HSE06, relaxed": 0.25}, "from charge +2 to +1": {"r²SCAN": 0.07, "HSE06": -0.09, "DD-PBE0": -0.54, "HISS": -0.57, "HSE06, relaxed": -0.13}}, "notes": ["At charge +1, the film doesn't go back once the defect is undone, but in r²SCAN stays 0.36 eV over where it began.", "At charge 0, in r²SCAN, the highest filled level lies over the conduction edge or within 0.6 eV of it, so in a larger cell the band may take its electrons.", "At charge −1, a start whose charge was trapped further off, and so doesn't count as this defect's, lay 1.2 eV lower in the search.", "In DD-PBE0 and HISS, the other charge is the stable one after that hop."], "note_on_the_runs": "A run of rough relaxations has up to four, with the time of all and the steps of the longest.", "run_times": ["rough r²SCAN relaxations of a search, in our DFT code, 46 runs (174 atoms): 66 to 1,634 s each on 4 vCPUs (AMD EPYC, Intel Xeon).", "relaxations with a learned potential, and not DFT, 2 runs (174 atoms): 6 to 7 s each on one shared H100.", "r²SCAN relaxation and single point, in our DFT code, 5 runs (174 atoms): 164 to 556 s each on 8 vCPUs (AMD EPYC, Intel Xeon).", "single points in HSE06, DD-PBE0, HISS, with the search for lower states, in our DFT code (174 atoms): 2,759 s on 16 vCPUs (Intel Xeon).", "HSE06 relaxation and single point, in our DFT code (174 atoms): 885 s on 16 vCPUs (AMD EPYC).", "r²SCAN force constants by finite differences, in our DFT code, 3 runs (174 atoms): 190 to 239 s each on 8 vCPUs (AMD EPYC).", "single points in HSE06, DD-PBE0, HISS, with the search for lower states, in our DFT code, 3 runs (174 atoms): 43 to 106 s each on one H100.", "HSE06 relaxation and single point, in our DFT code, 3 runs (174 atoms): 30 to 50 s each on one H100.", "the molecule O₂ in each method, in our DFT code (2 atoms): 42 s on one H200.", "the molecule H₂ in each method, in our DFT code (2 atoms): 59 s on one H200.", "single points in r²SCAN, HSE06, DD-PBE0, HISS, with the search for lower states, in our DFT code (174 atoms): 141 s on one H100.", "single points in HSE06, with the search for lower states, in our DFT code (174 atoms): 43 s on one H100."]}